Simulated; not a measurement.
{"formula": "NaV(SO4)2", "space_group": "C2/m", "property": "magnetic ordering temperature, exchange couplings and magnons", "method": {"name": "r²SCAN+U (U = 1 eV on V) fit to collinear orders' energies, with a classical Monte Carlo", "program": "The DFT code and UppASD 6.0.2", "known_error": "On oxides and fluorides with a U it was mostly too low, and came within a quarter of the measured ordering temperature for 7 of 9 in our first test but only 1 of 11 in a second, where it gave 0.1 to 2 times the measured one, and it was far too high for a ferromagnetic iodide."}, "notes": ["These values belong to the calculated collinear order, which may well not be the real one, and another order would have others.", "The couplings are from the energies of collinear orders, with the relaxed crystal held. 10 runs were made, in cells of up to 24 atoms. The k-meshes have 30 to 45 points.", "The model leaves out anisotropy, which can hold a collinear order against a small gain.", "The Curie–Weiss temperature is much rougher than an ordering temperature, and can have the wrong sign where couplings compete.", "A coupling's neighbours are the number of such pairs that an atom of its first site has, on average.", "With the same couplings, quantum spins S would have mean-field and Curie–Weiss temperatures (S + 1)/S times as large as these classical ones.", "With a U the couplings and magnons may still be too strong. Classical spins order too low, which can hide that in the temperature.", "The remaining notes are on the crystal's structure and ground state.", "In our tests on oxides, the gap in r²SCAN with a U missed measured ones by 0.5 eV on average, and was about as often too wide as too narrow.", "r²SCAN+U can choose the wrong magnetic order, or give one to a crystal that really has none."], "caution": "Some of these results are doubtful; see the notes after them.", "structure": {"cell": {"a": 8.081, "b": 5.177, "c": 7.074, "beta": 90.33}, "sites": [["Na", "2a", 0, 0, 0], ["V", "2c", 0, 0, 0.5], ["S", "4i", 0.3588, 0, 0.7214], ["O", "4i", 0.2427, 0, 0.5603], ["O", "4i", 0.2816, 0, 0.9041], ["O", "8j", 0.0313, 0.2667, 0.2965]], "relaxed_in": "r²SCAN+U (U = 1 eV on V)", "starting_structure": "a measured one from the Crystallography Open Database"}, "values": {"neel_temperature_K": null, "mean_field_temperature_K": null, "curie_weiss_temperature_K": -1.4, "model_keeps_the_order": false, "magnon_bandwidth_meV": null, "mean_spins_with_what_they_induce_μB": {"V": 2.0}, "chief_couplings": [{"pair": "V–V", "distance_Å": 4.8, "neighbours": 4, "spins": "half opposed", "J_meV": 0.05}, {"pair": "V–V", "distance_Å": 5.18, "neighbours": 2, "spins": "opposed", "J_meV": -0.26}, {"pair": "V–V", "distance_Å": 7.07, "neighbours": 2, "spins": "opposed", "J_meV": -0.01}, {"pair": "V–V", "distance_Å": 8.53, "neighbours": 4, "spins": "half opposed", "J_meV": 0.0}, {"pair": "V–V", "distance_Å": 8.77, "neighbours": 4, "spins": "parallel", "J_meV": 0.0}]}, "ground_state": {"method": "r²SCAN+U", "program": "dft", "energy_above_hull_meV_per_atom": 0, "magnetic_order": "antiferromagnetic", "kind_of_order_is_decided_in_this_method": false}, "notes_on_the_results": {"notes": ["They are fitted to E = −Σ J e·e over pairs of unit vectors, so a positive J favours parallel spins. There are 5 couplings, out to 8.8 Å, which take in those of longer bonds. The fit has no separate term for 2 bonds within that reach. They have as many terms as there are energies, so nothing tests the fit.", "All of one atom's couplings add up to: V +0.54 meV. In such a sum each counts as positive where it favours this order. In the model, parallel spins lie 0.44 meV per spin above this order, with the structure held.", "Cooled in UppASD, the model ends in a spiral or canted state, under 0.01 meV per spin below this order. That gain is 1.3% of the cooled state's energy. In that state the V–V pairs at 4.80 Å that are opposed in this order have a mean cosine of 0.00, and the V–V pairs at 4.80 Å that are parallel in this order have a mean cosine of +0.12.", "In a classical Monte Carlo (UppASD) the cooled state orders at 0.43 K, against 2.1 K in mean field. Since that state isn't the collinear order that was calculated, neither of its temperatures is given as a value. Many other orders have almost the same energy, and the order in which the simulated sample began may only be frozen in, so the Monte Carlo's figure is an upper bound.", "The remaining notes are on the crystal's structure and ground state.", "The magnetic order is undecided, since the lowest states are too close to rank with confidence.", "The gap depends on the order: in r²SCAN+U and on the same k-points, another state, with a net moment of 2.0 μB per formula unit, has a gap that is 0.36 eV narrower."]}, "run_times": {"this_property": ["r²SCAN+U single point, 4 runs (24 atoms, spin-polarised): from 6 s (32 k-points) to 14 s (45 k-points) on 16 vCPUs (AMD EPYC), summing to 41 s.", "r²SCAN+U single point, 6 runs (24 atoms, spin-polarised): from 18 s to 26 s (both of those: 36 k-points) on 4 vCPUs (AMD EPYC), summing to 2.2 min.", "UppASD, classical Heisenberg Monte Carlo temperature scan with the model's ground state (2 spins and 16 couplings per cell, supercells of some thousands of spins): 40 s on 16 vCPUs (AMD EPYC).", "Together these used 30 vCPU-minutes."]}}